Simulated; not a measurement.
{"formula": "V4InC3", "space_group": "P6_3/mmc", "property": "electric field gradients and quadrupole couplings", "method": {"name": "r²SCAN", "program": "dft", "known_error": "In our tests on 74 crystals, 83 quadrupole couplings of various elements lay typically 10% from the measured ones, and within 25% four times in five, though small ones can be far off."}, "notes": ["The gradients are for atoms at rest. Vzz is the tensor's principal value of largest size. A coupling is the size of eQVzz/h, for the isotope's tabulated quadrupole moment Q (Stone, IAEA, INDC(NDS)-0833, 2021). A site's number counts its element's sites in the structure's order.", "Spin–orbit coupling is left out, which can move the gradients at and beside In. In our tests it moved some heavy elements' by next to nothing, and Bi's in Bi₂Se₃ by over half."], "structure": {"cell": {"a": 2.951, "c": 23.315}, "sites": [["V", "4e", 0, 0, 0.1486], ["V", "4f", "1/3", "2/3", 0.0524], ["In", "2c", "1/3", "2/3", 0.25], ["C", "2a", 0, 0, 0], ["C", "4f", "1/3", "2/3", 0.6045]], "relaxed_in": "r²SCAN", "starting_structure": "a guess, made by putting other elements into a known structure and scaling its cell"}, "values": {"sites": {"V1": {"Vzz_1e21_V_per_m2": 2.33, "asymmetry": 0.0, "isotope": "51V", "quadrupole_coupling_size_MHz": 2.94, "highest_NQR_line_MHz": 0.629}, "V2": {"Vzz_1e21_V_per_m2": -1.16, "asymmetry": 0.0, "isotope": "51V", "quadrupole_coupling_size_MHz": 1.46, "highest_NQR_line_MHz": 0.312}, "In": {"Vzz_1e21_V_per_m2": -18.3, "asymmetry": 0.0, "Vzz_axis": "along c", "isotope": "115In", "quadrupole_coupling_size_MHz": 342, "highest_NQR_line_MHz": 57.0}, "C1": {"Vzz_1e21_V_per_m2": -0.29, "asymmetry": 0.0}, "C2": {"Vzz_1e21_V_per_m2": 0.18, "asymmetry": 0.0}}}, "ground_state": {"method": "r²SCAN", "program": "dft", "energy_above_hull_meV_per_atom": 35, "magnetic_order": "none"}, "notes_on_the_results": {"notes": ["By Löwdin's projections, In's p orbital along the axis of Vzz holds 1.03 electrons, and the two across it 0.68 each on average. These counts move charge from anions to cations, so they compare only between sites with like neighbours, and to about 0.03 electron. In our tests such counts followed large changes of a gradient, but not always those of about 10%.", "At V1, V2, C1 and C2, a coarser mesh of k-points may change the gradient by up to a quarter, or by 0.04 × 10²¹ V/m² where it is small."]}, "run_times": {"this_property": ["r²SCAN single point with electric field gradients, 2 runs (16 atoms): 7 s (867 k-points) and 9 s (1,452 k-points) on 16 vCPUs (AMD EPYC).", "r²SCAN single point (16 atoms, 867 k-points): 10 s on 16 vCPUs (AMD EPYC).", "Together these used 6.9 vCPU-minutes."]}}